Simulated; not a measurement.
{"formula": "ZnBeS2", "space_group": "Cm", "property": "Seebeck coefficient against doping and temperature", "of": {"carriers": "holes"}, "method": {"name": "Boltzmann equation at a constant relaxation time, on HSE06's bands with spin–orbit coupling, as our own script fitted them to its levels and r²SCAN's", "program": "The DFT code and BoltzTraP2 26.3.1", "known_error": "In our only tests with gaps over 1 eV in r²SCAN, on three oxides and TiCoSb, whose gaps reach 2.2 eV, it fell short of all 14 measured coefficients, typically by a third."}, "notes": ["BoltzTraP2 interpolated the bands from 584 k-points that symmetry leaves distinct, and misses further points near the edges by about 1 meV.", "Each mass is that of one parabolic band with as many holes and the same conductivity or Seebeck coefficient.", "The values without an axis are for grains of all orientations side by side. In so low a symmetry the axes are the conductivity's principal ones, which are found anew at each doping and temperature.", "While one sign of carrier conducts, the coefficient depends on how the relaxation time changes with energy, and not on its length. The second set of values has scattering in proportion to the density of states, which in doped crystals missed measurements by more, nearly always falling short, and sometimes had the wrong sign.", "Doping only moves the Fermi level in the static crystal's bands, which is crude at 10²¹ per cm³. Phonon drag and polarons are left out, and whether the crystal can be so doped or so heated isn't calculated.", "The remaining notes are on the crystal's structure and ground state.", "The gap in r²SCAN is typically 20 to 30% too narrow, by our tests."], "values": {"net_doping_per_cm3": [1e+18, 1e+19, 1e+20, 1e+21], "seebeck_coefficient_microvolt_per_K": {"300 K": [480, 286, 121, 62], "600 K": [601, 404, 224, 110], "900 K": [686, 488, 299, 148]}, "seebeck_coefficient_with_scattering_by_density_of_states_microvolt_per_K": {"300 K": [415, 223, 65, 18], "600 K": [512, 316, 133, 39], "900 K": [580, 383, 194, 67]}, "seebeck_coefficient_by_axis_microvolt_per_K": {"best conducting": {"300 K": [476, 282, 114, 53], "600 K": [585, 389, 206, 97], "900 K": [664, 467, 278, 134]}, "second": {"300 K": [484, 290, 128, 64], "600 K": [610, 414, 233, 110], "900 K": [691, 494, 303, 144]}, "third": {"300 K": [509, 317, 170, 88], "600 K": [698, 502, 319, 150], "900 K": [776, 579, 382, 192]}}, "conductivity_over_relaxation_time_1e18_per_ohm_m_s": {"300 K": [0.048, 0.47, 4.2, 30], "600 K": [0.039, 0.39, 3.6, 29], "900 K": [0.034, 0.34, 3.3, 28]}, "conductivity_over_relaxation_time_by_axis_1e18_per_ohm_m_s": {"best conducting": {"300 K": [0.1, 0.99, 8.6, 47], "600 K": [0.077, 0.77, 7.0, 46], "900 K": [0.061, 0.61, 5.8, 44]}, "second": {"300 K": [0.035, 0.35, 3.2, 27], "600 K": [0.031, 0.31, 2.9, 26], "900 K": [0.028, 0.28, 2.7, 24]}, "third": {"300 K": [0.0066, 0.066, 0.7, 16], "600 K": [0.0092, 0.093, 1.0, 16], "900 K": [0.013, 0.13, 1.3, 17]}}, "fermi_level_below_the_valence_band_top_eV": {"300 K": [-0.08, -0.02, 0.07, 0.25], "600 K": [-0.22, -0.1, 0.03, 0.24], "900 K": [-0.4, -0.22, -0.03, 0.21]}, "conductivity_mass_in_electron_masses": {"300 K": [0.59, 0.6, 0.68, 0.94], "600 K": [0.72, 0.73, 0.77, 0.96], "900 K": [0.83, 0.84, 0.86, 0.99]}, "seebeck_mass_in_electron_masses": {"300 K": [0.9, 0.91, 0.98, 2.1], "600 K": [1.1, 1.2, 1.3, 2.0], "900 K": [1.5, 1.5, 1.6, 2.0]}, "highest_power_factor_over_relaxation_time_1e10_W_per_m_K2_s": {"300 K": 12, "600 K": 36, "900 K": 62}, "doping_at_that_power_factor_per_cm3": {"300 K": 1e+21, "600 K": 1e+21, "900 K": 1e+21}, "seebeck_coefficient_at_that_power_factor_microvolt_per_K": {"300 K": 62, "600 K": 110, "900 K": 148}, "with_a_coefficient_of_at_least_100_microvolt_per_K": {"highest_power_factor_over_relaxation_time_1e10_W_per_m_K2_s": {"300 K": 6.1}, "doping_at_that_power_factor_per_cm3": {"300 K": 9e+19}, "seebeck_coefficient_at_that_power_factor_microvolt_per_K": {"300 K": 127}}, "gap_of_these_bands_eV": 4.07}, "structure": {"cell": {"a": 11.983, "b": 3.611, "c": 6.317, "beta": 99.55}, "sites": [["Zn", "2a", 0, 0, 0], ["Zn", "2a", 0.2434, 0, 0.7345], ["Be", "2a", 0.4926, 0, 0.4851], ["Be", "2a", 0.7488, 0, 0.2483], ["S", "2a", 0.1962, 0, 0.0763], ["S", "2a", 0.4392, 0, 0.7849], ["S", "2a", 0.6717, 0, 0.5272], ["S", "2a", 0.9284, 0, 0.3209]], "relaxed_in": "r²SCAN", "starting_structure": "a calculated one from the Alexandria database"}, "ground_state": {"method": "r²SCAN", "program": "dft", "energy_above_hull_meV_per_atom": 23, "magnetic_order": "none"}, "notes_on_the_results": {"notes": ["The bands are r²SCAN's, corrected by a fit to HSE06's own levels at 61 k-points. Near the edges the fit misses a point that is left out of it by about 4 meV, on average.", "The bands have a gap of 4.07 eV, against a gap of 3.49 eV in r²SCAN with spin–orbit coupling.", "Within 0.3 eV of their top, the valence bands have maxima at Γ (one valley), at Γ (one valley, 0.16 eV lower) and at Γ (one valley, 0.25 eV lower).", "The highest power factor is sought among the dopings of 10¹⁷ to 10²¹ per cm³ that give the coefficient the carriers' own sign, and leave the Fermi level within 0.5 eV of the gap. At 300, 600 and 900 K it is still rising at one of those limits. At 300 K its coefficient is under 100 μV/K in size, so the carriers' own conduction of heat would leave a poor thermoelectric."]}, "run_times": {"this_property": ["r²SCAN+SOC single point with band energies, 8 runs (8 atoms, 80 k-points): from 6 s (bands at 13 k-points) to 30 s (bands at 127 k-points) on 16 vCPUs, summing to 1.8 min.", "Gaussian-process model of a hybrid's correction to the bands, 3 runs: 2 to 4 s each on 4 vCPUs (Intel Xeon), summing to 9 s.", "HSE06+SOC single point with band energies, 2 runs (8 atoms, 36 k-points, light settings): 52 s (bands at 20 k-points) and 57 s (bands at 28 k-points) on 16 vCPUs (AMD EPYC).", "BoltzTraP2, band interpolation and Boltzmann transport (8 atoms, 16 bands, 584 irreducible k-points): 9 s on 4 vCPUs (Intel Xeon).", "BoltzTraP2, band interpolation and search for valleys (8 atoms, 16 bands, 584 irreducible k-points): 6 s on 4 vCPUs (Intel Xeon).", "Together these used 59 vCPU-minutes."]}}